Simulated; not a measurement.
{"formula": "Sc2Hf3Si4", "space_group": "P2_1/c", "property": "electric field gradients and quadrupole couplings", "method": {"name": "r²SCAN", "program": "dft", "known_error": "In our tests on 74 crystals, 83 quadrupole couplings of various elements lay typically 10% from the measured ones, and within 25% four times in five, though small ones can be far off."}, "notes": ["The gradients are for atoms at rest. Vzz is the tensor's principal value of largest size. A coupling is the size of eQVzz/h, for the isotope's tabulated quadrupole moment Q (Stone, IAEA, INDC(NDS)-0833, 2021). A site's number counts its element's sites in the structure's order.", "Spin–orbit coupling is left out, which can move the gradients at and beside Hf. In our tests it moved some heavy elements' by next to nothing, and Bi's in Bi₂Se₃ by over half."], "caution": "Some of these results are doubtful; see the notes after them.", "structure": {"cell": {"a": 7.1, "b": 7.111, "c": 6.877, "beta": 108.16}, "sites": [["Sc", "4e", 0.3083, 0.1731, 0.4271], ["Hf", "2a", 0, 0, 0], ["Hf", "4e", 0.2501, 0.6826, 0.2519], ["Si", "4e", 0.0151, 0.1246, 0.6292], ["Si", "4e", 0.4188, 0.5261, 0.6344]], "relaxed_in": "r²SCAN", "starting_structure": "a calculated one from the Alexandria database"}, "values": {"sites": {"Sc": {"Vzz_1e21_V_per_m2": -1.53, "asymmetry": 0.93, "Vzz_axis": "at 19° to its shortest bond (to Si)", "isotope": "45Sc", "quadrupole_coupling_size_MHz": 8.12, "highest_NQR_line_MHz": 1.58}, "Hf1": {"Vzz_1e21_V_per_m2": 13.1, "asymmetry": 0.15, "isotope": "177Hf", "quadrupole_coupling_size_MHz": 1064, "highest_NQR_line_MHz": 227}, "Hf2": {"Vzz_1e21_V_per_m2": 9.12, "asymmetry": 0.81, "isotope": "177Hf", "quadrupole_coupling_size_MHz": 743, "highest_NQR_line_MHz": 148}, "Si1": {"Vzz_1e21_V_per_m2": 2.9, "asymmetry": 0.76}, "Si2": {"Vzz_1e21_V_per_m2": -3.54, "asymmetry": 0.49}}}, "ground_state": {"method": "r²SCAN", "program": "dft", "energy_above_hull_meV_per_atom": 16, "magnetic_order": "none"}, "notes_on_the_results": {"notes": ["At Hf1, Hf2, Si1 and Si2, a coarser mesh of k-points may change the gradient by up to a quarter, or by 0.04 × 10²¹ V/m² where it is small.", "Where the asymmetry is near 1, Vzz's sign and axis say little."]}, "run_times": {"this_property": ["r²SCAN single point with electric field gradients, 2 runs (18 atoms): 22 s (280 k-points) and 40 s (576 k-points) on 16 vCPUs (AMD EPYC)."]}}